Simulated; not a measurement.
{"series": "exchange with a surface group, as the crystal changes (reaction: GeH₄(g) + Cl* → GeH₃* + HCl(g); face: (110); cover of the other sites: Cl)", "what_changes": "the crystal", "about": "These values are gathered from the members' own records, and the series may have further members that aren't given here. A pair of members is compared in the methods that have both. The methods disagree on it if two put it in opposite orders, each by more than any stated margin, and it's otherwise too close to tell if one is within that margin. Signs are counted likewise. A percentage is null where the mean size is within the margin. Agreement between methods doesn't show that they're right.", "quantities": [{"quantity": "the barrier from the lowest earlier minimum on the surface to the saddle, in eV", "methods_and_checks": ["Plane-wave PAW DFT on slabs in the DFT code, with no zero-point terms. A learned potential proposed the structures, r²SCAN+rVV10 converged them, and any other method is a single point on those. This sort of step hasn't been checked against measurements. Where 17 of our saddles' energies from the gas were set against experiments, mostly for small molecules on silicon and metals, r²SCAN+rVV10 was off by 0.38 eV on average (70% of their mean size), and too low in 16. On the same structures the error was 0.30 eV (55%) in rev-vdW-DF2, 0.28 eV (51%) in RPBE. RPBE has no dispersion term, so can put a state that dispersion binds, as it does a large adsorbed molecule, far too high. The methods' agreement is therefore also counted without it. A value “on a cluster” is a hybrid's on the slab, corrected to the named method on a cluster that is cut from it, and so isn't independent of that hybrid's."], "members": [{"member": "Ge, at a surface Ge atom", "note": "Its own record lists a doubt.", "r²SCAN+rVV10": 2.47, "CCSD(T) on a cluster": 2.71, "HSE06-D3(BJ)": 2.47, "rev-vdW-DF2": 2.25, "RPBE": 3.06, "ωB97M-V": 2.7}, {"member": "Si, at a surface Si atom", "r²SCAN+rVV10": 3.54, "CCSD(T) on a cluster": 3.68, "HSE06-D3(BJ)": 3.46, "rev-vdW-DF2": 3.3, "RPBE": 4.18, "ωB97M-V": 3.7}], "agreement": {"margin": 0.03, "all methods but CCSD(T) on a cluster and RPBE": {"on_each_member's_sign": {"agree": 2, "disagree": 0}, "on_each_pair's_order": {"agree": 1, "disagree": 0}}, "all methods": {"on_each_member's_sign": {"agree": 2, "disagree": 0}, "on_each_pair's_order": {"agree": 1, "disagree": 0}}, "HSE06-D3(BJ) against r²SCAN+rVV10": {"on_each_member's_sign": {"agree": 2, "disagree": 0}, "on_each_pair's_order": {"agree": 1, "disagree": 0}, "mean_difference": -0.04, "mean_absolute_difference_as_percent_of_the_mean_size": 1.3, "mean_absolute_difference_in_changes_between_members_as_percent_of_their_mean_size": 7.5}, "rev-vdW-DF2 against r²SCAN+rVV10": {"on_each_member's_sign": {"agree": 2, "disagree": 0}, "on_each_pair's_order": {"agree": 1, "disagree": 0}, "mean_difference": -0.23, "mean_absolute_difference_as_percent_of_the_mean_size": 7.7, "mean_absolute_difference_in_changes_between_members_as_percent_of_their_mean_size": 1.9}, "ωB97M-V against r²SCAN+rVV10": {"on_each_member's_sign": {"agree": 2, "disagree": 0}, "on_each_pair's_order": {"agree": 1, "disagree": 0}, "mean_difference": 0.195, "mean_absolute_difference_as_percent_of_the_mean_size": 6.5, "mean_absolute_difference_in_changes_between_members_as_percent_of_their_mean_size": 6.5}, "CCSD(T) on a cluster against r²SCAN+rVV10": {"on_each_member's_sign": {"agree": 2, "disagree": 0}, "on_each_pair's_order": {"agree": 1, "disagree": 0}, "mean_difference": 0.19, "mean_absolute_difference_as_percent_of_the_mean_size": 6.3, "mean_absolute_difference_in_changes_between_members_as_percent_of_their_mean_size": 9.3}, "RPBE against r²SCAN+rVV10": {"on_each_member's_sign": {"agree": 2, "disagree": 0}, "on_each_pair's_order": {"agree": 1, "disagree": 0}, "mean_difference": 0.615, "mean_absolute_difference_as_percent_of_the_mean_size": 20.5, "mean_absolute_difference_in_changes_between_members_as_percent_of_their_mean_size": 4.7}}}, {"quantity": "the largest rise on the whole way from the reactants to the products, any desorption included, in eV", "methods_and_checks": ["Plane-wave PAW DFT on slabs in the DFT code, with no zero-point terms. A learned potential proposed the structures, r²SCAN+rVV10 converged them, and any other method is a single point on those. This sort of step hasn't been checked against measurements. Where 17 of our saddles' energies from the gas were set against experiments, mostly for small molecules on silicon and metals, r²SCAN+rVV10 was off by 0.38 eV on average (70% of their mean size), and too low in 16. On the same structures the error was 0.30 eV (55%) in rev-vdW-DF2, 0.28 eV (51%) in RPBE. RPBE has no dispersion term, so can put a state that dispersion binds, as it does a large adsorbed molecule, far too high. The methods' agreement is therefore also counted without it. A value “on a cluster” is a hybrid's on the slab, corrected to the named method on a cluster that is cut from it, and so isn't independent of that hybrid's."], "members": [{"member": "Ge, at a surface Ge atom", "note": "Its own record lists a doubt.", "r²SCAN+rVV10": 2.47, "CCSD(T) on a cluster": 2.71, "HSE06-D3(BJ)": 2.47, "rev-vdW-DF2": 2.25, "RPBE": 3.12, "ωB97M-V": 2.7}, {"member": "Si, at a surface Si atom", "r²SCAN+rVV10": 3.54, "CCSD(T) on a cluster": 3.68, "HSE06-D3(BJ)": 3.46, "rev-vdW-DF2": 3.3, "RPBE": 4.26, "ωB97M-V": 3.7}], "agreement": {"margin": 0.03, "all methods but CCSD(T) on a cluster and RPBE": {"on_each_member's_sign": {"agree": 2, "disagree": 0}, "on_each_pair's_order": {"agree": 1, "disagree": 0}}, "all methods": {"on_each_member's_sign": {"agree": 2, "disagree": 0}, "on_each_pair's_order": {"agree": 1, "disagree": 0}}, "HSE06-D3(BJ) against r²SCAN+rVV10": {"on_each_member's_sign": {"agree": 2, "disagree": 0}, "on_each_pair's_order": {"agree": 1, "disagree": 0}, "mean_difference": -0.04, "mean_absolute_difference_as_percent_of_the_mean_size": 1.3, "mean_absolute_difference_in_changes_between_members_as_percent_of_their_mean_size": 7.5}, "rev-vdW-DF2 against r²SCAN+rVV10": {"on_each_member's_sign": {"agree": 2, "disagree": 0}, "on_each_pair's_order": {"agree": 1, "disagree": 0}, "mean_difference": -0.23, "mean_absolute_difference_as_percent_of_the_mean_size": 7.7, "mean_absolute_difference_in_changes_between_members_as_percent_of_their_mean_size": 1.9}, "ωB97M-V against r²SCAN+rVV10": {"on_each_member's_sign": {"agree": 2, "disagree": 0}, "on_each_pair's_order": {"agree": 1, "disagree": 0}, "mean_difference": 0.195, "mean_absolute_difference_as_percent_of_the_mean_size": 6.5, "mean_absolute_difference_in_changes_between_members_as_percent_of_their_mean_size": 6.5}, "CCSD(T) on a cluster against r²SCAN+rVV10": {"on_each_member's_sign": {"agree": 2, "disagree": 0}, "on_each_pair's_order": {"agree": 1, "disagree": 0}, "mean_difference": 0.19, "mean_absolute_difference_as_percent_of_the_mean_size": 6.3, "mean_absolute_difference_in_changes_between_members_as_percent_of_their_mean_size": 9.3}, "RPBE against r²SCAN+rVV10": {"on_each_member's_sign": {"agree": 2, "disagree": 0}, "on_each_pair's_order": {"agree": 1, "disagree": 0}, "mean_difference": 0.685, "mean_absolute_difference_as_percent_of_the_mean_size": 22.8, "mean_absolute_difference_in_changes_between_members_as_percent_of_their_mean_size": 6.5}}}, {"quantity": "the saddle's energy from the gas, in eV", "methods_and_checks": ["Plane-wave PAW DFT on slabs in the DFT code, with no zero-point terms. A learned potential proposed the structures, r²SCAN+rVV10 converged them, and any other method is a single point on those. This sort of step hasn't been checked against measurements. Where 17 of our saddles' energies from the gas were set against experiments, mostly for small molecules on silicon and metals, r²SCAN+rVV10 was off by 0.38 eV on average (70% of their mean size), and too low in 16. On the same structures the error was 0.30 eV (55%) in rev-vdW-DF2, 0.28 eV (51%) in RPBE. RPBE has no dispersion term, so can put a state that dispersion binds, as it does a large adsorbed molecule, far too high. The methods' agreement is therefore also counted without it. A value “on a cluster” is a hybrid's on the slab, corrected to the named method on a cluster that is cut from it, and so isn't independent of that hybrid's."], "members": [{"member": "Ge, at a surface Ge atom", "note": "Its own record lists a doubt.", "r²SCAN+rVV10": 2.27, "CCSD(T) on a cluster": 2.5, "HSE06-D3(BJ)": 2.29, "rev-vdW-DF2": 1.99, "RPBE": 3.12, "ωB97M-V": 2.5}, {"member": "Si, at a surface Si atom", "r²SCAN+rVV10": 3.38, "CCSD(T) on a cluster": 3.49, "HSE06-D3(BJ)": 3.25, "rev-vdW-DF2": 3.14, "RPBE": 4.26, "ωB97M-V": 3.5}], "agreement": {"margin": 0.03, "all methods but CCSD(T) on a cluster and RPBE": {"on_each_member's_sign": {"agree": 2, "disagree": 0}, "on_each_pair's_order": {"agree": 1, "disagree": 0}}, "all methods": {"on_each_member's_sign": {"agree": 2, "disagree": 0}, "on_each_pair's_order": {"agree": 1, "disagree": 0}}, "HSE06-D3(BJ) against r²SCAN+rVV10": {"on_each_member's_sign": {"agree": 2, "disagree": 0}, "on_each_pair's_order": {"agree": 1, "disagree": 0}, "mean_difference": -0.055, "mean_absolute_difference_as_percent_of_the_mean_size": 2.7, "mean_absolute_difference_in_changes_between_members_as_percent_of_their_mean_size": 13.5}, "rev-vdW-DF2 against r²SCAN+rVV10": {"on_each_member's_sign": {"agree": 2, "disagree": 0}, "on_each_pair's_order": {"agree": 1, "disagree": 0}, "mean_difference": -0.26, "mean_absolute_difference_as_percent_of_the_mean_size": 9.2, "mean_absolute_difference_in_changes_between_members_as_percent_of_their_mean_size": 3.6}, "ωB97M-V against r²SCAN+rVV10": {"on_each_member's_sign": {"agree": 2, "disagree": 0}, "on_each_pair's_order": {"agree": 1, "disagree": 0}, "mean_difference": 0.175, "mean_absolute_difference_as_percent_of_the_mean_size": 6.2, "mean_absolute_difference_in_changes_between_members_as_percent_of_their_mean_size": 9.9}, "CCSD(T) on a cluster against r²SCAN+rVV10": {"on_each_member's_sign": {"agree": 2, "disagree": 0}, "on_each_pair's_order": {"agree": 1, "disagree": 0}, "mean_difference": 0.17, "mean_absolute_difference_as_percent_of_the_mean_size": 6.0, "mean_absolute_difference_in_changes_between_members_as_percent_of_their_mean_size": 10.8}, "RPBE against r²SCAN+rVV10": {"on_each_member's_sign": {"agree": 2, "disagree": 0}, "on_each_pair's_order": {"agree": 1, "disagree": 0}, "mean_difference": 0.865, "mean_absolute_difference_as_percent_of_the_mean_size": 30.6, "mean_absolute_difference_in_changes_between_members_as_percent_of_their_mean_size": 2.7}}}, {"quantity": "the adsorption energy, in eV", "methods_and_checks": ["Plane-wave PAW DFT on slabs in the DFT code, with no zero-point terms. A learned potential proposed the structures, r²SCAN+rVV10 converged them, and any other method is a single point on those. This sort of step hasn't been checked against measurements. Where 17 of our saddles' energies from the gas were set against experiments, mostly for small molecules on silicon and metals, r²SCAN+rVV10 was off by 0.38 eV on average (70% of their mean size), and too low in 16. On the same structures the error was 0.30 eV (55%) in rev-vdW-DF2, 0.28 eV (51%) in RPBE. RPBE has no dispersion term, so can put a state that dispersion binds, as it does a large adsorbed molecule, far too high. The methods' agreement is therefore also counted without it. A value “on a cluster” is a hybrid's on the slab, corrected to the named method on a cluster that is cut from it, and so isn't independent of that hybrid's."], "members": [{"member": "Ge, at a surface Ge atom", "note": "Its own record lists a doubt.", "r²SCAN+rVV10": -0.2, "CCSD(T) on a cluster": -0.21, "HSE06-D3(BJ)": -0.18, "rev-vdW-DF2": -0.27, "RPBE": 0.06, "ωB97M-V": -0.21}, {"member": "Si, at a surface Si atom", "r²SCAN+rVV10": -0.16, "CCSD(T) on a cluster": -0.19, "HSE06-D3(BJ)": -0.21, "rev-vdW-DF2": -0.16, "RPBE": 0.08, "ωB97M-V": -0.2}], "agreement": {"margin": 0.03, "all methods but CCSD(T) on a cluster and RPBE": {"on_each_member's_sign": {"agree": 2, "disagree": 0}, "on_each_pair's_order": {"agree": 0, "disagree": 0, "too_close_to_tell": 1}}, "all methods": {"on_each_member's_sign": {"agree": 0, "disagree": 2}, "on_each_pair's_order": {"agree": 0, "disagree": 0, "too_close_to_tell": 1}}, "HSE06-D3(BJ) against r²SCAN+rVV10": {"on_each_member's_sign": {"agree": 2, "disagree": 0}, "on_each_pair's_order": {"agree": 0, "disagree": 0, "too_close_to_tell": 1}, "mean_difference": -0.015, "mean_absolute_difference_as_percent_of_the_mean_size": 19.4, "mean_absolute_difference_in_changes_between_members_as_percent_of_their_mean_size": 175.0}, "rev-vdW-DF2 against r²SCAN+rVV10": {"on_each_member's_sign": {"agree": 2, "disagree": 0}, "on_each_pair's_order": {"agree": 1, "disagree": 0}, "mean_difference": -0.035, "mean_absolute_difference_as_percent_of_the_mean_size": 19.4, "mean_absolute_difference_in_changes_between_members_as_percent_of_their_mean_size": 175.0}, "ωB97M-V against r²SCAN+rVV10": {"on_each_member's_sign": {"agree": 2, "disagree": 0}, "on_each_pair's_order": {"agree": 0, "disagree": 0, "too_close_to_tell": 1}, "mean_difference": -0.025, "mean_absolute_difference_as_percent_of_the_mean_size": 13.9, "mean_absolute_difference_in_changes_between_members_as_percent_of_their_mean_size": 75.0}, "CCSD(T) on a cluster against r²SCAN+rVV10": {"on_each_member's_sign": {"agree": 2, "disagree": 0}, "on_each_pair's_order": {"agree": 0, "disagree": 0, "too_close_to_tell": 1}, "mean_difference": -0.02, "mean_absolute_difference_as_percent_of_the_mean_size": 11.1, "mean_absolute_difference_in_changes_between_members_as_percent_of_their_mean_size": 50.0}, "RPBE against r²SCAN+rVV10": {"on_each_member's_sign": {"agree": 0, "disagree": 2}, "on_each_pair's_order": {"agree": 0, "disagree": 0, "too_close_to_tell": 1}, "mean_difference": 0.25, "mean_absolute_difference_as_percent_of_the_mean_size": 138.9, "mean_absolute_difference_in_changes_between_members_as_percent_of_their_mean_size": 50.0}}}, {"quantity": "the reaction energy, in eV", "methods_and_checks": ["Plane-wave PAW DFT on slabs in the DFT code, with no zero-point terms. A learned potential proposed the structures, r²SCAN+rVV10 converged them, and any other method is a single point on those. This sort of step hasn't been checked against measurements. Where 17 of our saddles' energies from the gas were set against experiments, mostly for small molecules on silicon and metals, r²SCAN+rVV10 was off by 0.38 eV on average (70% of their mean size), and too low in 16. On the same structures the error was 0.30 eV (55%) in rev-vdW-DF2, 0.28 eV (51%) in RPBE. RPBE has no dispersion term, so can put a state that dispersion binds, as it does a large adsorbed molecule, far too high. The methods' agreement is therefore also counted without it. A value “on a cluster” is a hybrid's on the slab, corrected to the named method on a cluster that is cut from it, and so isn't independent of that hybrid's."], "members": [{"member": "Ge, at a surface Ge atom", "note": "Its own record lists a doubt.", "r²SCAN+rVV10": -0.04, "CCSD(T) on a cluster": -0.16, "HSE06-D3(BJ)": -0.09, "rev-vdW-DF2": -0.15, "RPBE": 0.1, "ωB97M-V": -0.11}, {"member": "Si, at a surface Si atom", "r²SCAN+rVV10": 0.55, "CCSD(T) on a cluster": 0.42, "HSE06-D3(BJ)": 0.47, "rev-vdW-DF2": 0.48, "RPBE": 0.71, "ωB97M-V": 0.48}], "agreement": {"margin": 0.03, "all methods but CCSD(T) on a cluster and RPBE": {"on_each_member's_sign": {"agree": 2, "disagree": 0}, "on_each_pair's_order": {"agree": 1, "disagree": 0}}, "all methods": {"on_each_member's_sign": {"agree": 1, "disagree": 1}, "on_each_pair's_order": {"agree": 1, "disagree": 0}}, "HSE06-D3(BJ) against r²SCAN+rVV10": {"on_each_member's_sign": {"agree": 2, "disagree": 0}, "on_each_pair's_order": {"agree": 1, "disagree": 0}, "mean_difference": -0.065, "mean_absolute_difference_as_percent_of_the_mean_size": 22.0, "mean_absolute_difference_in_changes_between_members_as_percent_of_their_mean_size": 5.1}, "rev-vdW-DF2 against r²SCAN+rVV10": {"on_each_member's_sign": {"agree": 2, "disagree": 0}, "on_each_pair's_order": {"agree": 1, "disagree": 0}, "mean_difference": -0.09, "mean_absolute_difference_as_percent_of_the_mean_size": 30.5, "mean_absolute_difference_in_changes_between_members_as_percent_of_their_mean_size": 6.8}, "ωB97M-V against r²SCAN+rVV10": {"on_each_member's_sign": {"agree": 2, "disagree": 0}, "on_each_pair's_order": {"agree": 1, "disagree": 0}, "mean_difference": -0.07, "mean_absolute_difference_as_percent_of_the_mean_size": 23.7, "mean_absolute_difference_in_changes_between_members_as_percent_of_their_mean_size": 0.0}, "CCSD(T) on a cluster against r²SCAN+rVV10": {"on_each_member's_sign": {"agree": 2, "disagree": 0}, "on_each_pair's_order": {"agree": 1, "disagree": 0}, "mean_difference": -0.125, "mean_absolute_difference_as_percent_of_the_mean_size": 42.4, "mean_absolute_difference_in_changes_between_members_as_percent_of_their_mean_size": 1.7}, "RPBE against r²SCAN+rVV10": {"on_each_member's_sign": {"agree": 1, "disagree": 1}, "on_each_pair's_order": {"agree": 1, "disagree": 0}, "mean_difference": 0.15, "mean_absolute_difference_as_percent_of_the_mean_size": 50.8, "mean_absolute_difference_in_changes_between_members_as_percent_of_their_mean_size": 3.4}}}]}